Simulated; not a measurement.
{"material": "A free film of rutile (P4₂/mnm) GeO2 with (110) faces, 6 layers of cations thick, in a 2×1 cell, at its crystal's own lattice, bare", "series": ["A free film of a compound in the phase rutile (P4₂/mnm) with (110) faces, 6 layers of cations thick, in a 2×1 cell, at its crystal's own lattice, bare. What changes is the compound.", "A free film of rutile (P4₂/mnm) GeO2 with (110) faces, 6 layers of cations thick, at its crystal's own lattice, bare. What changes is the cell, in which a larger one allows more reconstructions."], "method": "Plane-wave PAW DFT in VASP 6.6.1, with static nuclei and a 600 eV cutoff, on a neutral periodic film of Ge24O48 with 14 Å of vacuum and a dipole correction. It was cut from the crystal's r²SCAN+rVV10 structure (indexed on a cell of 4.404, 4.404 and 2.875 Å at 90.0°, 90.0° and 90.0°), with a face of 5.749 × 6.228 Å at 90.0°. Energies are on a 3×3 k-mesh. Levels are on a 3×4 one with Γ, which can miss a band's edge, and so are HSE06's energies, as differences from r²SCAN+rVV10's. One-shot HSE06 is HSE06's energy and levels on r²SCAN+rVV10's orbitals, without self-consistency. There is no vibrational energy, substrate or electrode. The learned potential PET-MAD, with an electrostatic term of ours, relaxed 208 arrangements of a face on 1 cut between the layers of cations, with the inside held, and then 14 whole films. With its steps, r²SCAN+rVV10 relaxed 1 structure. No larger cell was searched, and no other phase unless the film fell into it. Every atom was free, with no symmetry. The other functionals' values are single points on that structure and on its crystal's. By our own marks, a film keeps its phase if at most a twentieth of its middle layers' bonds break, as few are new, and as vectors they lie within 0.35 Å of the crystal's on average. A bond that moves by over 1.2 Å counts as broken.", "known_errors": ["r²SCAN+rVV10's bare surface energies, as means over Wulff shapes, against 17 measured on oxides, nearly all by calorimetry on powders: 28% off on average (our mark is 25%), and 7 are too large in size; the changes between them are 79% off (mark 50%), and 37 of 49 go the right way. This missed our marks. The measurements disagree too: monoclinic ZrO2 has 3.45 J/m² by its heat of solution (Radha et al., 2009), and 1.93 by that of adsorbing water (Drazin and Castro, 2015).", "r²SCAN+rVV10's shifts of the outer atoms, against 18 from diffraction on TiO2, Al2O3, MgO and ZnO: 64% off on average (our mark is 40%), and 12 are too large in size; 16 of 18 have the right sign. This missed our marks.", "The crystals' ionisation energies in HSE06, one-shot or self-consistent, against 9 from photoemission on oxides and GaN: 7% off on average (our mark is 10%), and 3 are too large in size; the changes between them are 71% off (mark 50%), and 24 of 27 go the right way. This missed our marks.", "A search with twice the effort, from another seed, found a lower form, by over 0.02 J/m², in 0 of 40 bare films that keep their phase. The largest gain was 0.00 J/m², or 0% of their mean surface energy.", "The records give the forms so found, but a film with no such start may have missed as much.", "In PBEsol, Quantum ESPRESSO's energies for each area differ from VASP's by 1.1% on average, in 82 of our bare films.", "On average over the 15 of our bare GeO2 films that had both, one-shot HSE06 differs from self-consistent HSE06 by 0.5% in the energy for each area, +0.01 eV (+0.1%) in the ionisation energy and -0.02 eV (-0.6%) in the gap."], "thickness_at_the_crystal's_density_nm": 1.87, "r²SCAN+rVV10_phase": "Of the 60 bonds that its middle has as cut, it has broken 0, and it has made 0 new. As vectors they lie 0.03 Å from the crystal's. The coordination there is 6.0. So it keeps its phase.", "energies": {"about": "The film's energy over that of its crystal, for the area of its two faces, so it's their mean.", "surface_energy_J_per_m2": {"r²SCAN+rVV10": 1.452, "r²SCAN": 1.187, "PBEsol": 1.03, "LDA": 1.298, "one-shot HSE06": 1.049, "spread_as_percent_of_the_main_value": 29}, "the_compound's_usual_phase": "rutile (P4₂/mnm)", "the_film's_energy_over_that_phase's_crystal_meV_per_cation": {"r²SCAN+rVV10": 270.5, "r²SCAN": 221.0, "PBEsol": 191.8, "LDA": 241.7, "one-shot HSE06": 195.4}}, "r²SCAN+rVV10_stress": {"about": "The film's stress beyond its crystal's, as the mean of its two faces. It's positive where a face would shrink, and x is along the cell's first axis.", "surface_stress_N_per_m": {"xx": 4.39, "yy": -1.63, "xy": 0.0}}, "levels_eV": {"the_top's_vacuum_over_the_bottom's": {"r²SCAN+rVV10": 0.0, "r²SCAN": 0.0, "PBEsol": 0.0, "LDA": 0.0}, "about_the_edges": "Against the vacuum beside each face. The film's own edges are its last filled and first empty levels, wherever in the film they lie. The crystal's edges are those of the bulk, placed by the mean potential at the middle layers' cations, so they leave out surface states and confinement.", "the_film's_own_edges": {"r²SCAN+rVV10": {"top": {"ionisation_energy": 8.2, "electron_affinity": 6.05}, "bottom": {"ionisation_energy": 8.2, "electron_affinity": 6.05}, "gap": 2.15}, "one-shot HSE06": {"top": {"ionisation_energy": 9.08, "electron_affinity": 5.74}, "bottom": {"ionisation_energy": 9.08, "electron_affinity": 5.74}, "gap": 3.34}}, "the_crystal's_edges": {"r²SCAN+rVV10": {"top": {"ionisation_energy": 8.49, "electron_affinity": 6.03}, "bottom": {"ionisation_energy": 8.49, "electron_affinity": 6.03}, "gap": 2.46}, "one-shot HSE06": {"top": {"ionisation_energy": 9.39, "electron_affinity": 5.71}, "bottom": {"ionisation_energy": 9.39, "electron_affinity": 5.71}, "gap": 3.68}}}, "r²SCAN+rVV10_structure": {"about": "Coordinations are Hoppe's effective ones, with their weighted bond lengths. An anion's charge is Bader's, with its hydrogens'. A face's anions are those down to 1.2 Å under its outer layer of cations.", "space_group_within_0.05_A": "Pmma", "its_cut_leaves_two_like_faces": true, "the_crystal": {"coordination": 6.0, "bond_A": 1.887, "bader_charge_e": 2.6, "anions": ["8 O on 3 cations at 1.89 Å, -1.30 e"]}, "layers_of_cations_from_the_top": {"coordination": [5.3, 6.0, 6.0, 6.0, 6.0, 5.3], "bond_A": [1.871, 1.887, 1.887, 1.887, 1.886, 1.871], "bader_charge_e": [2.51, 2.59, 2.59, 2.59, 2.59, 2.51]}, "spacings_between_them_A": [3.137, 3.121, 3.106, 3.121, 3.137], "their_changes_from_the_crystal's_percent": [0.7, 0.2, -0.3, 0.2, 0.7], "each_face's_anions_and_any_foreign_ones_inside": {"top": ["2 O on 2 cations at 1.79 Å, -1.21 e", "6 O on 3 cations at 1.91 Å, -1.27 e"], "bottom": ["2 O on 2 cations at 1.79 Å, -1.21 e", "6 O on 3 cations at 1.91 Å, -1.27 e"]}, "cell_A": [[5.749, 0.0, 0.0], [0.0, 6.228, 0.0], [0.0, 0.0, 32.1]], "fractional_positions": {"O": "0.0014 0.9995 0.7822; 0.5014 0.9995 0.7822; 0.2514 0.6851 0.7468; 0.7514 0.6851 0.7468; 0.2514 0.3137 0.7467; 0.7514 0.3137 0.7467; 0.0013 0.9992 0.7061; 0.5013 0.9992 0.7061; 0.0012 0.4997 0.6817; 0.5012 0.4997 0.6817; 0.2512 0.1962 0.6457; 0.7512 0.1962 0.6457; 0.2512 0.8030 0.6456; 0.7512 0.8030 0.6456; 0.0012 0.4994 0.6066; 0.5012 0.4994 0.6066; 0.0012 0.9999 0.5873; 0.5012 0.9999 0.5873; 0.2511 0.6938 0.5482; 0.7511 0.6938 0.5482; 0.2511 0.3058 0.5481; 0.7511 0.3058 0.5481; 0.0011 0.9997 0.5118; 0.5011 0.9997 0.5118; 0.0011 0.5004 0.4882; 0.5011 0.5004 0.4882; 0.2511 0.1942 0.4519; 0.7511 0.1942 0.4519; 0.2511 0.8063 0.4518; 0.7511 0.8063 0.4518; 0.0012 0.5001 0.4127; 0.5012 0.5001 0.4127; 0.0011 0.0007 0.3934; 0.5011 0.0007 0.3934; 0.2512 0.6972 0.3544; 0.7512 0.6972 0.3544; 0.7512 0.3039 0.3543; 0.2512 0.3039 0.3543; 0.5012 0.0004 0.3183; 0.0012 0.0004 0.3183; 0.5013 0.5011 0.2939; 0.0013 0.5011 0.2939; 0.7513 0.1866 0.2533; 0.2513 0.1866 0.2533; 0.2513 0.8151 0.2532; 0.7513 0.8151 0.2532; 0.5013 0.5008 0.2178; 0.0013 0.5008 0.2178", "Ge": "0.2514 0.9995 0.7488; 0.7514 0.9995 0.7488; 0.0014 0.4995 0.7378; 0.5014 0.4995 0.7378; 0.0012 0.9996 0.6482; 0.5012 0.9996 0.6482; 0.2511 0.4996 0.6430; 0.7511 0.4996 0.6430; 0.2511 0.9998 0.5499; 0.7511 0.9998 0.5499; 0.0011 0.4998 0.5469; 0.5011 0.4998 0.5469; 0.0011 0.0003 0.4531; 0.5011 0.0003 0.4531; 0.2511 0.5003 0.4501; 0.7511 0.5003 0.4501; 0.7511 0.0005 0.3570; 0.2511 0.0005 0.3570; 0.0011 0.5005 0.3518; 0.5011 0.5005 0.3518; 0.0013 0.0007 0.2622; 0.5013 0.0007 0.2622; 0.7513 0.5008 0.2512; 0.2513 0.5008 0.2512"}}, "run_times": ["a crystal's r²SCAN+rVV10 relaxation in VASP, with steps from PET-MAD (6 atoms): 347 s on 16 vCPUs (AMD EPYC).", "a search of the faces with the learned potential PET-MAD, 4 runs (36 to 72 atoms): 103 to 192 s each on 16 vCPUs (AMD EPYC, Intel Xeon).", "a film's r²SCAN+rVV10 relaxation in VASP, with steps from PET-MAD (36 atoms): 1,713 s on 16 vCPUs (AMD EPYC).", "a film's r²SCAN+rVV10 relaxation in VASP, with steps from PET-MAD (72 atoms): 2,259 s on 32 vCPUs (AMD EPYC).", "a film's single points in VASP, in r²SCAN+rVV10, r²SCAN, PBEsol and the LDA, with Bader's charges by critic2 (72 atoms): 2,150 s on 32 vCPUs (AMD EPYC).", "a film's one-shot HSE06 single point in VASP, after one in r²SCAN+rVV10 (72 atoms): 1,960 s on 32 vCPUs (Intel Xeon).", "a crystal's single points in VASP, in r²SCAN+rVV10, r²SCAN, PBEsol and the LDA, with Bader's charges by critic2 (12 atoms): 456 s on 8 vCPUs (AMD EPYC).", "a crystal's one-shot HSE06 single point in VASP, after one in r²SCAN+rVV10, 2 runs (6 to 12 atoms): 287 to 627 s each on 16 vCPUs (AMD EPYC, Intel Xeon).", "a crystal's single points in VASP, in r²SCAN+rVV10, r²SCAN, PBEsol and the LDA, with Bader's charges by critic2 (6 atoms): 267 s on 16 vCPUs (AMD EPYC)."]}